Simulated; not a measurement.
{"formula": "AgGaO2", "space_group": "R3m", "property": "band gap", "method": {"name": "HSE06, without phonons or spin–orbit coupling, but for the values that name the coupling", "program": "dft", "known_error": "In our tests on 80 compounds of Cu or Ag, HSE06 missed the measured gap by 0.35 eV on average, and was usually too narrow."}, "notes": ["Coordinates of k are in the reciprocal axes of the conventional cell."], "caution": "The crystal's structure or ground state is in some doubt; see the notes after the results.", "values": {"band_gap_eV": 1.81, "gap_type": "indirect", "valence_top_at": "zone-boundary point k = (0.5, 0, 0.5)", "conduction_bottom_at": "Γ", "least_direct_gap_eV": 2.61, "least_direct_gap_at": "Γ", "band_gap_with_spin_orbit_eV": 1.78}, "measured": ["Measured on AgGaO2 (Pna21): band gap 2.2 eV (powder).", "Measured on AgGaO2 (β, cristobalite type): band gap 2.18 eV.", "Measured on GaAgO2 (Pna21): band gap 2.19 eV (powder).", "Measured on AgGaO2 (R-3m): optical gap 2.38 eV (optical onset)."], "structure": {"cell": {"a": 2.959, "c": 18.361}, "sites": [["Ag", "3a", 0, 0, 0], ["Ga", "3a", 0, 0, 0.162], ["O", "3a", 0, 0, 0.4366], ["O", "3a", 0, 0, 0.8821]], "relaxed_in": "r²SCAN", "starting_structure": "a calculated one from the Alexandria database"}, "ground_state": {"method": "r²SCAN", "program": "dft", "energy_above_hull_meV_per_atom": 81, "band_gap_eV": 0.86, "magnetic_order": "none"}, "notes_on_the_results": {"notes": ["The gap with spin–orbit coupling is HSE06's, less the 0.03 eV that the coupling takes from the gap in r²SCAN on this structure.", "The remaining notes are on the crystal's structure and ground state.", "The crystal lies 81 meV per atom above another structure of this formula, one from the Materials Project in space group P6_3/mmc."]}, "run_times": {"this_property": ["HSE06 single point with band energies (4 atoms, 432 k-points, bands at 3 k-points): 16 s on 16 vCPUs (AMD EPYC).", "r²SCAN+SOC single point with band energies (4 atoms, 432 k-points, with a search for the band edges over many further k-points): 8 s on 4 vCPUs (AMD EPYC).", "Together these used 4.8 vCPU-minutes.", "Of these, the runs added for a study of the band edges with spin–orbit coupling (methods run: r²SCAN+SOC) used 32 vCPU-seconds.", "A calculation may also rest on runs that weren't added for it."]}}